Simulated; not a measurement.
{"property": "capture of carriers at a defect's level", "host": "α-quartz SiO₂", "formula": "SiO2", "space_group": "P3_221", "defect": "Te on a site of O", "symbol": "Te_O", "level": "(+2/+1)", "method": "Every value is calculated by DFT, and not measured, in our plane-wave PAW DFT code. Each is under its method's name: the screened hybrid HSE06; DD-r²SCAN, which is r²SCAN with a share of 1/ε∞ = 0.417 of unscreened exact exchange; the middle-range hybrid HISS; or plain r²SCAN, whose gap is too narrow. The cell has 144 sites, on r²SCAN's lattice, with one mean-value k-point and smooth cutoffs centred on 510 eV (HSE06 and HISS) and 540 eV (DD-r²SCAN and r²SCAN). Each charge's start came from a search of many sites, shapes and spins in r²SCAN and HSE06. HSE06 relaxed those starts. To find two states that a downhill path joins, one charge's structure is then given the other charge and relaxed. Each method relaxed both states at those spins, and followed each along the line through the minima, with closed shells kept unpolarised. Lower electronic states were searched for at both minima's structures, and not at the other points. The points take a looser SCF tolerance than the default, which moved a test's energy by under 0.2 meV. Where the carrier leaves its orbital on the defect, the difference of the two curves is extended as a straight line. Levels have Kumagai and Oba's correction (Phys. Rev. B 89, 195205), and count from that method's own band edges. The ions beyond the cell are added, as a second vibration that a point charge displaces, to the relaxation energies, Huang–Rhys factors, light, barriers and cross-sections. Cross-sections follow Alkauskas, Yan and Van de Walle (Phys. Rev. B 90, 075202), on each method's anharmonic curves. All take HSE06's electron–phonon coupling with the bands within 26 meV of the edge, uncorrected for the cell's charge, and a point charge's Sommerfeld factor at HSE06's harmonic mean mass. That analysis is by our own code. There is no spin–orbit coupling, dispersion term, vibrational entropy or narrowing of the gap by vibrations.", "lab_check": {"result": "This kind missed most of the marks that were set before it was compared with measurements. Only its levels passed. The figures are HSE06's, mostly for Si, Ge and GaN, and no gate oxide or silicon nitride was checked.", "levels": "Passed in HSE06 and DD-r²SCAN, and missed in the other two. 55 of 57 were found, and missed by 0.13 eV on average (10% of the gap), and by up to 0.67. DD-r²SCAN's missed by 0.13, HISS's by 0.18 and r²SCAN's by 0.28. Differences within a host missed by 0.14 eV, which is 90% of their mean size, though those over 0.2 eV had the right sign in 93% of pairs. The only three in oxides (Ga₂O₃ and ZnO) were all about 0.4 eV too shallow (34 to 71% of their depth). HSE06's gaps of GaN and AlN are 8% too narrow, and the other hybrids' 5 to 16% too wide. Oxides' gaps may be further off.", "relaxation_energies": "Missed. 20 were too large by 0.17 eV on average (53% of the measured mean), as an offset and not a factor, and the other hybrids' were larger still. In GaN about 0.07 eV of that comes from how the measured ones are defined. Changes within a host were good to 28%, and those over 0.1 eV had the right sign in 96% of pairs. Ten phonon energies were 37% too low, largely as they leave out the ions beyond the cell.", "light": "Missed. All 16 energies were too low, by 0.45 eV on average (17%; DD-r²SCAN's missed by 12% and HISS's by 11%) and by up to 1.3 in ZnO, though changes over 0.2 eV within a host all had the right sign. Ten widths in GaN were within 11% on average, but their order was unreliable.", "cross_sections": "Missed badly. 30 of 44 got a value. The 16 that release under three times their relaxation energy were off by a median factor of 10, and by up to 10⁵. The other 14 were off by a median factor of about 6,000, and by up to 10¹⁰ or more, nearly all too low, as were all 7 at attractive centres.", "barriers": "Missed. The cross-sections' own had a value for only 11, which missed by 0.02 eV on average, or as much as their size. Of the 16 classical barriers on the curves, 8 were under 0.1 eV, and the rest were 0.12 to 2.3 eV. So a high barrier or a small cross-section here doesn't show that the real capture is slow."}, "known_error": "A random sample, of 69 levels of 25 defects, was repeated in HSE06 in a cell about twice as large, at one k-point. In gaps over 2 eV the levels moved by 0.3% of the gap on average, the relaxation energies by 1.5% of their mean and the barriers by 5% of theirs. In narrower gaps those were 1.3%, 7% and 27%, the last mostly in a few cases. Cross-sections typically moved under twofold, but at worst by over 10⁵ (in Ge). By the later, fuller set of those repeats, about one in nine distances between the minima, and one in seven Huang–Rhys factors, moved by 10% or more. Searching 26 crossings in all coordinates changed their barriers by about 20% of their mean, and lowered 5 by over 0.1 eV. In a small cell, VASP's HSE06 repeated 172 sums of the two relaxation energies to 0.3% of their mean in the wider gaps, and to 0.5% in the narrower. In one more it ended in another electronic state, and was 55% higher. A barrier that rests on an extended curve is rough. Searching 47 defects again, with three times the random moves, found a state that was over 0.1 eV lower at 5 of their 154 stable charges (3%), all in oxides.", "definitions": "Q is the mass-weighted distance along the straight line from the higher charge's minimum (x = 0) to the lower's (x = 1). A charge's relaxation energy is its energy at the other's structure above its own minimum. Its phonon energy is from the cell's curvature along Q about that minimum, and its Huang–Rhys factor counts the phonons in its relaxation. A barrier on the curves is the least classical energy at which the two states meet, with the carrier at its band's edge. Tunnelling or a crossing off the line can make a real activation energy far lower, and a repulsive centre's field adds to it. Marcus's is (released − λ)²/4λ, for the mean relaxation energy λ, where the two are within twofold. A capture is inverted if it releases more than the final charge's relaxation energy. Light's energies are vertical ones, between the level and that band's edge. They're given where they lie in the gap and both charges keep the carrier on the defect, and don't show that it glows. A width is at half height, for a Gaussian. It takes one vibration along the line for all those in the cell, and so is narrower than they would give wherever soft and stiff ones both take part. A cross-section is for direct capture by many phonons alone, into one final structure, and is the coefficient over √(3kT/m), with the density-of-states mass. It leaves out capture through excited or hydrogen-like states, other vibrations, Auger capture and light, so a real one can be far larger. The carrier is taken to be in its band, though many oxides trap holes by themselves. A host's atom between the sites, with an empty site beside it, has sometimes just swung aside by about 1 Å, with its bonds whole. A small v is a vacancy.", "notes_with_values_in_HSE06_unless_they_name_another_method": ["Some of these results are doubtful; see the notes after them."], "band_gap_eV": {"HSE06": 7.82, "DD-r²SCAN": 10.58, "HISS": 8.97, "r²SCAN": 6.61}, "level_above_valence_band_eV": {"HSE06": 1.75, "DD-r²SCAN": 3.45, "HISS": 2.43, "r²SCAN": 0.94}, "distance_between_the_minima_u½Å": {"HSE06": 8.97, "DD-r²SCAN": 9.48, "HISS": 9.33, "r²SCAN": 8.71}, "longest_move_of_an_atom_Å": {"HSE06": 1.12, "DD-r²SCAN": 1.14, "HISS": 1.14, "r²SCAN": 1.1}, "part_of_each_relaxation_energy_from_ions_beyond_the_cell_eV": 0.33, "states": [{"charge": 2, "net_spin_μB": 2, "structure_in_HSE06": "One Si lies between the sites, with 4 O at 1.58 to 1.76 Å. One Te lies 0.69 Å from a 2-fold site of O, with 1 Si at 2.47 Å and 7 O at 2.89 to 3.17 Å. A 4-fold site of Si is empty, 1.55 Å from the Si and 1.77 Å from the Te. Those two atoms are 3.25 Å apart.", "relaxation_is_a_rough_one_from_an_extended_curve_in": "r²SCAN", "relaxation_energy_eV": {"HSE06": 2.25, "DD-r²SCAN": 2.57, "HISS": 2.51, "r²SCAN": 2.0}, "phonon_energy_meV": {"HSE06": 51, "DD-r²SCAN": 52, "HISS": 52, "r²SCAN": 51}, "Huang_Rhys_factor": {"HSE06": 40.0, "DD-r²SCAN": 45.0, "HISS": 44.0, "r²SCAN": 36.0}}, {"charge": 1, "net_spin_μB": 1, "structure_in_HSE06": "One Te lies 0.77 Å from a 2-fold site of O, with 2 Si at 2.45 to 2.47 Å and 7 O at 2.98 to 3.14 Å.", "relaxation_energy_eV": {"HSE06": 1.69, "DD-r²SCAN": 1.61, "HISS": 1.66, "r²SCAN": 1.66}, "phonon_energy_meV": {"HSE06": 32, "DD-r²SCAN": 31, "HISS": 31, "r²SCAN": 32}, "Huang_Rhys_factor": {"HSE06": 46.0, "DD-r²SCAN": 44.0, "HISS": 45.0, "r²SCAN": 44.0}}], "electron_capture": {"reaction": "Te_O(+2) + e⁻ → Te_O(+1)", "centre": "attractive", "energy_released_eV": {"HSE06": 6.08, "DD-r²SCAN": 7.13, "HISS": 6.54, "r²SCAN": 5.67}, "barrier_rests_on_an_extended_curve_in": "HSE06, DD-r²SCAN, HISS and r²SCAN", "barrier_on_the_curves_eV": {"HSE06": "over 2.5", "DD-r²SCAN": "over 2.5", "HISS": "over 2.5", "r²SCAN": "over 2.5"}, "Marcus's_barrier_eV": {"HSE06": 2.13, "DD-r²SCAN": "over 2.5", "HISS": 2.39, "r²SCAN": 2.01}, "emitted_light_eV": {"HSE06": 4.39, "DD-r²SCAN": 5.52, "HISS": 4.89, "r²SCAN": 4.01}, "absorbed_light_that_frees_the_carrier_eV": {"DD-r²SCAN": 9.7}, "doubts_on_the_cross_section": "In HSE06 the capture releases over three times its relaxation energy, where one vibration gives far too little, and other routes usually take over. An attractive centre often captures much faster through its hydrogen-like states.", "direct_multiphonon_cross_section_at_300_K_cm²": {"HSE06": "under 1e-24", "DD-r²SCAN": "under 1e-24", "HISS": "under 1e-24", "r²SCAN": "under 1e-24"}, "in_HSE06": {"coupling_eV_per_u½Å": 0.044, "coupling_taken_at": "Te_O(+1)", "Sommerfeld_factor_at_300_K": 51.0}}, "hole_capture": {"reaction": "Te_O(+1) + h⁺ → Te_O(+2)", "centre": "repulsive", "energy_released_eV": {"HSE06": 1.75, "DD-r²SCAN": 3.45, "HISS": 2.43, "r²SCAN": 0.94}, "barrier_on_the_curves_eV": {"HISS": 0.0}, "Marcus's_barrier_eV": {"HSE06": 0.01, "DD-r²SCAN": 0.22, "HISS": 0.01, "r²SCAN": 0.11}, "emitted_light_eV": {"DD-r²SCAN": 0.88}, "its_width_at_0_K_eV": {"DD-r²SCAN": 0.52}, "absorbed_light_that_frees_the_carrier_eV": {"HSE06": 3.44, "DD-r²SCAN": 5.06, "HISS": 4.09, "r²SCAN": 2.59}, "doubts_on_the_cross_section": "In HSE06, DD-r²SCAN and r²SCAN the curves cross close to the minimum at which the coupling was taken, where a coupling that is linear in the move vanishes, so the cross-section may be off tenfold or more, mostly by being too small. A point charge overstates the repulsion of so heavy or weakly screened a carrier.", "direct_multiphonon_cross_section_at_300_K_cm²": {"HSE06": "under 1e-24", "DD-r²SCAN": "under 1e-24", "r²SCAN": "under 1e-24"}, "in_HSE06": {"coupling_eV_per_u½Å": 0.0082, "coupling_taken_at": "Te_O(+1)", "Sommerfeld_factor_at_300_K": 4.2e-10}}, "agreement_between_methods": {"the_level_lies": {"in the gap's lower half": "HSE06, DD-r²SCAN, HISS and r²SCAN"}, "the_lower_barrier_on_the_curves_is": {"the hole's": "HSE06, DD-r²SCAN, HISS and r²SCAN"}, "the_electron's_capture_is": {"inverted": "HSE06, DD-r²SCAN, HISS and r²SCAN"}, "the_hole's_capture_is": {"not inverted": "HSE06, HISS and r²SCAN", "inverted": "DD-r²SCAN"}, "range_of_λ_among_the_hybrids_as_percent_of_its_mean": 6}, "atoms_in_HSE06": {"orbital_that_takes_the_carrier": "By Löwdin's projections at x = 0.5 and one k-point, which can make like atoms differ, it has 73% on Te1 (mostly p), and 0% on the half of the atoms that is furthest from the defect.", "bonds_and_near_distances_that_change_most_Å_from_+2_to_+1": ["Si1–O4 1.761 → 3.237", "Si1–Te1 3.248 → 2.470", "Si3–O4 1.789 → 1.619", "Si2–O4 1.773 → 1.616", "O7–Si4 1.645 → 1.613", "Si2–O6 1.587 → 1.617"], "columns": "atom | place at x = 0, in Å from the defect's middle | move to x = 1, in Å | moments at x = 0 and 1, in μB | Bader charges likewise", "nearest_atoms": ["Te1 | -0.92 0.93 -1.03 | -0.12 0.10 -0.25 | 1.54 0.75 | 0.21 -0.43", "Si1 | 1.01 -0.71 1.01 | -0.77 0.28 -0.76 | 0.02 0.02 | 3.33 3.14", "O1 | -0.16 -1.78 0.98 | -0.33 0.00 -0.29 | 0.02 0.00 | -1.67 -1.67", "O2 | 1.70 -0.54 -0.41 | -0.11 -0.07 -0.15 | 0.03 0.01 | -1.68 -1.67", "O3 | 0.38 0.67 1.53 | -0.10 -0.06 -0.08 | 0.04 0.02 | -1.67 -1.68", "O4 | 2.27 -1.00 2.20 | 0.22 -0.05 0.29 | 0.00 0.00 | -1.70 -1.68", "O5 | -1.06 3.85 -0.64 | -0.01 0.10 -0.04 | 0.04 0.01 | -1.67 -1.68", "Si2 | 3.44 -2.25 1.75 | -0.03 0.03 0.12 | 0.00 0.00 | 3.33 3.35", "Si3 | 2.39 0.08 3.62 | 0.07 -0.02 0.05 | 0.00 0.00 | 3.33 3.35", "O6 | 4.45 -1.53 0.76 | -0.07 -0.09 -0.03 | 0.00 0.00 | -1.67 -1.67", "O7 | 4.14 -2.86 3.05 | 0.16 -0.03 0.00 | 0.00 0.00 | -1.67 -1.67", "Si4 | 4.73 -4.25 3.69 | 0.07 -0.01 0.03 | 0.00 0.00 | 3.35 3.35"]}, "curves_in_HSE06": {"columns": "x | Q in u½Å | the cell's energy in eV above its own minimum, of Te_O(+2) | of Te_O(+1). Brackets mark a point that the curve leaves out, as one charge's electrons are changing their state there or before it, and a dash one that wasn't obtained.", "points": ["-0.25 | -2.28 | 2.671 | (4.357)", "-0.20 | -1.83 | 1.456 | (3.081)", "-0.15 | -1.32 | 0.633 | (2.186)", "-0.10 | -0.93 | 0.280 | (1.779)", "0.00 | 0.00 | 0.000 | (1.359)", "0.10 | 0.90 | 0.149 | 1.340", "0.20 | 1.79 | 0.461 | 1.381", "0.30 | 2.69 | 0.801 | 1.409", "0.40 | 3.59 | 1.095 | 1.354", "0.50 | 4.49 | 1.310 | 1.191", "0.60 | 5.38 | 1.446 | 0.934", "0.70 | 6.28 | 1.527 | 0.623", "0.80 | 7.18 | 1.599 | 0.320", "0.90 | 8.08 | 1.713 | 0.090", "1.00 | 8.97 | 1.923 | 0.000", "1.13 | 10.13 | 2.409 | 0.181", "1.23 | 11.04 | (3.018) | 0.621", "1.34 | 12.01 | (3.918) | 1.415", "1.45 | 13.00 | – | 2.611"]}, "host_crystal": {"primitive_cell_Å": ["4.9192 0.0000 0.0000", "-2.4596 4.2602 0.0000", "0.0000 0.0000 5.4160"], "supercell_matrix": [[-2, 1, 0], [-2, -3, 0], [2, 1, 2]], "nearest_image_Å": 13, "means_over_directions_in_r²SCAN": {"optical_permittivity": 2.4, "static_permittivity": 4.5, "mean_longitudinal_optical_phonon_meV": 124}, "masses_of_one_band_and_valley_in_HSE06": {"electron": {"density_of_states": 0.49, "harmonic_mean": 0.49}, "hole": {"density_of_states": 4.2, "harmonic_mean": 3.0}}}, "notes_on_the_results": {"notes_with_values_in_HSE06_unless_they_name_another_method": ["This Te_O(+2) lies 0.11 eV above the lowest that was found at that charge, and so is metastable. The level between the two charges' lowest states is at 1.85 eV from the valence band's edge.", "In HSE06, DD-r²SCAN, HISS and r²SCAN the carrier changes its orbital on the defect between the minima. The curves keep to one orbital, so barriers beyond that change are less sure.", "In HSE06 and r²SCAN an atom moves by over 0.6 Å, so one straight vibration describes the change only roughly.", "In DD-r²SCAN and HISS a curve has a hump between the minima, so the straight line is a poor path, and its barriers, phonon energies and cross-sections may be far off.", "A level that involves a strongly relaxed state can depend on the cell. "]}, "run_times": ["HSE06 relaxation and search for lower electronic states in our DFT code, 4 runs (144 atoms): 22 to 29 s each on one H200.", "HSE06 in our DFT code: both charges' relaxations, the points of both curves, and the searches for lower electronic states (144 atoms): 249 s on one H200.", "HSE06 relaxation of the perfect supercell, and band edges in the primitive cell, in our DFT code (144 atoms): 15 s on one H200.", "HSE06 electron–phonon couplings with the band edges in our DFT code (144 atoms): 142 s on one H200.", "DD-r²SCAN in our DFT code: both charges' relaxations, the points of both curves, and the searches for lower electronic states (144 atoms): 330 s on one H200.", "DD-r²SCAN relaxation of the perfect supercell, and band edges in the primitive cell, in our DFT code (144 atoms): 14 s on one H200.", "HISS in our DFT code: both charges' relaxations, the points of both curves, and the searches for lower electronic states (144 atoms): 296 s on one H200.", "HISS relaxation of the perfect supercell, and band edges in the primitive cell, in our DFT code (144 atoms): 24 s on one H200.", "r²SCAN in our DFT code: both charges' relaxations, the points of both curves, and the searches for lower electronic states (144 atoms): 998 s on 32 vCPUs (AMD EPYC).", "r²SCAN relaxation of the perfect supercell, and band edges in the primitive cell, in our DFT code (144 atoms): 10 s on 32 vCPUs (AMD EPYC)."]}